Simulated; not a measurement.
{"formula": "C2H5N4O3PZn", "space_group": "P2_1/c", "property": "relaxed structure and formation energy", "method": {"name": "r²SCAN+rVV10", "program": "dft", "known_error": "On molecular and organic crystals with hydrogen in our tests, none with a Hubbard U, it put 14 formation energies 0.1 eV per atom below their measured enthalpies, and made volumes 5% too small, on average. Its competing phases and elements may have used any of our builds. Put on one zero, their energies agreed within 0.13 meV per atom in nine of ten, but about one magnetic run in fifty ended in another state."}, "notes": ["The hull is built from a list of measured and predicted phases of these elements, in the same method. Most of those were relaxed by a learned potential and then loosely by DFT, which in a few left the potential's cell as it was.", "The formation energy leaves out zero-point energy, which matters with so much hydrogen, and in our tests those of compounds rich in N–H bonds lay 0.06 to 0.19 eV per atom below their measured enthalpies.", "An organic compound can lie far above the hull and still keep, since its bonds change only over high barriers.", "The groups are judged by their atoms' distances, and leave out bonds to metals.", "A label such as C1 counts that element's sites, in the structure's order.", "Another structure of this formula may hold other molecules, as an isomer does, and then isn't a form of the same compound.", "The gap in r²SCAN+rVV10 is typically 20 to 30% too narrow, by our tests."], "structure": {"cell": {"a": 9.785, "b": 7.895, "c": 9.186, "beta": 103.49}, "sites": [["Zn", "4e", 0.1791, 0.098, 0.4633], ["C", "4e", 0.3351, 0.6261, 0.5136], ["C", "4e", 0.4727, 0.2034, 0.4373], ["P", "4e", 0.0187, 0.1771, 0.7092], ["O", "4e", 0.0652, 0.204, 0.8782], ["O", "4e", 0.1269, 0.5964, 0.8341], ["O", "4e", 0.1298, 0.0751, 0.6534], ["N", "4e", 0.2372, 0.5502, 0.5684], ["N", "4e", 0.3498, 0.5858, 0.377], ["N", "4e", 0.3723, 0.1444, 0.4658], ["N", "4e", 0.4194, 0.7393, 0.6023], ["H", "4e", -0.008, 0.6632, 0.3589], ["H", "4e", 0.1677, 0.0295, 0.0022], ["H", "4e", 0.2199, 0.5851, 0.669], ["H", "4e", 0.273, 0.5177, 0.307], ["H", "4e", 0.4054, 0.663, 0.3241]], "relaxed_in": "r²SCAN+rVV10", "before_relaxation": {"source": "a measured one from the Crystallography Open Database", "space_group": "P2_1/c", "cell": {"a": 9.772, "b": 8.25, "c": 9.249, "beta": 104.15}, "sites": [["Zn", "4e", 0.1751, 0.1042, 0.4592], ["C", "4e", 0.3371, 0.6298, 0.5105], ["C", "4e", 0.4725, 0.2043, 0.4402], ["P", "4e", 0.0191, 0.1677, 0.7081], ["O", "4e", 0.071, 0.2001, 0.8745], ["O", "4e", 0.1207, 0.5781, 0.8268], ["O", "4e", 0.1317, 0.0788, 0.65], ["N", "4e", 0.2413, 0.5533, 0.5636], ["N", "4e", 0.3495, 0.5939, 0.3741], ["N", "4e", 0.3737, 0.1475, 0.4668], ["N", "4e", 0.4195, 0.7384, 0.6001], ["H", "4e", 0.002, 0.701, 0.356], ["H", "4e", 0.179, 0.015, 0.004], ["H", "4e", 0.228, 0.581, 0.65], ["H", "4e", 0.287, 0.53, 0.314], ["H", "4e", 0.396, 0.654, 0.33]]}}, "values": {"formation_energy_eV_per_atom": -0.756, "energy_above_hull_meV_per_atom": 119, "cohesive_energy_eV_per_atom": 4.51, "band_gap_eV": 5.12, "gap_is_direct": false, "least_direct_gap_eV": 5.14, "density_g_per_cm3": 2.21, "volume_Å3_per_atom": 10.78, "magnetic_order": "none", "covalent_groups_of_non_metals_per_formula_unit": {"C2H4N4": 1, "HPO3": 1}, "dimensions_of_bonding": 2, "is_polar": false, "nearest_neighbours_Å": {"N–H": 1.01, "C–N": 1.17, "P–H": 1.4, "P–O": 1.53, "Zn–N": 1.92}, "neighbours": {"Zn": "1 N at 1.92 Å and 3 O (1 at 1.92, 1 at 1.93 and 1 at 1.97 Å) [ZnNO₃ tetrahedron, angles 101 to 117°]", "C1": "3 N (1 at 1.32, 1 at 1.33 and 1 at 1.35 Å)", "C2": "2 N at 1.17 and 1.28 Å (176° apart)", "P": "1 H at 1.40 Å and 3 O at 1.53 Å", "O1, O2 and O3": "1 P at 1.53 Å and 1 Zn at 1.92 to 1.97 Å (P–O–Zn 121 to 127°)", "N1 and N2": "2 H at 1.01 to 1.02 Å (114 to 119° apart) and 1 C at 1.32 to 1.33 Å", "N3": "1 C at 1.17 Å and 1 Zn at 1.92 Å (C–N–Zn 162°)", "N4": "2 C at 1.28 and 1.35 Å (119° apart)", "H1": "1 P at 1.40 Å", "H2, H3 and H4": "1 N at 1.02 Å, facing 1 O at 1.89 to 1.94 Å (N–H···O 158 to 170°)", "H5": "1 N at 1.01 Å, facing 1 N at 2.21 Å (N–H···N 144°)"}, "lowest_mixture_of_other_formulas": [{"formula": "NH4Zn(NH3)PO4", "space_group": "P2_1/c", "share_of_atoms": 0.657, "formation_energy_eV_per_atom": -1.19}, {"formula": "N2", "space_group": "P4_2/mnm", "share_of_atoms": 0.125, "formation_energy_eV_per_atom": -0.047, "structure_is_from": "the Materials Project"}, {"formula": "C", "share_of_atoms": 0.125}, {"formula": "Zn4P6ON12", "space_group": "I-43m", "share_of_atoms": 0.049, "formation_energy_eV_per_atom": -0.74, "structure_is_from": "the Materials Project"}, {"formula": "NH4Zn4(NH3)(PO4)3", "space_group": "P-1", "share_of_atoms": 0.024, "formation_energy_eV_per_atom": -1.649, "structure_is_from": "the Materials Project"}, {"formula": "Zn2PN3", "space_group": "Cmc2_1", "share_of_atoms": 0.02, "formation_energy_eV_per_atom": -0.601, "structure_is_from": "the Materials Project"}], "energy_above_that_mixture_meV_per_atom": 119}, "measured": ["Measured at 298 K: a = 9.772 Å, b = 8.250 Å, c = 9.249 Å and β = 104.15° (Harrison et al., Inorganic Chemistry, 2001; COD 4319298). The relaxed volume is 4.6% smaller. In the measured cell, the relaxed fractional coordinates put every atom but H within 0.17 Å of its measured place, and every H within 0.33 Å. A measured place of H is often rough, above all where it was found with X-rays, which hardly see H and put it too near the atom that it is bonded to.", "Measured: volume 11.30 Å³/atom (298 K, diffraction)."], "notes_on_the_results": {"notes": ["DFT reaches this structure both by itself and after a learned potential has taken the relaxation's first steps. No distortion of lower symmetry was looked for, except any that an order of spins or orbitals brings, so the crystal may be unstable against one.", "Through its 3 O and 1 N, Zn shares corners with 3 P. Through its 3 O, P shares corners with 3 Zn. That count leaves out C.", "The strongest bonds, judged by their lengths, form layers, and the shortest contact between those is O–H at 1.89 Å. Between atoms other than H it is O–N at 2.90 Å.", "The formation energy is relative to hcp Zn, graphite, black P (measured enthalpies usually start from red P or else from white P, which lies higher), O₂ molecules, N₂ molecules and H₂ molecules.", "Another structure of this formula, a measured one (COD 4319299) in space group C2/c, lies 3 meV per atom above the crystal, which counts as a tie, and its volume is about 2% smaller.", "The relaxed crystal is itself among the listed phases, one from the Materials Project, and the Materials Project or the COD lists a sample in its space group.", "No moments survive from a start with parallel spins.", "The band gap is indirect, from Γ to a point near k = (0.26, 0, −0.49). The least direct gap lies at Γ. Here k is in the reciprocal axes of the conventional cell."]}, "run_times": {"relaxation_and_ground_state": ["The learned potential PET-MAD, first guess at the structure, which DFT may not use (64 atoms): 36 s on 4 vCPUs (AMD EPYC).", "r²SCAN+rVV10 single point, 2 runs (64 atoms, 18 k-points, spin-polarised): 19 to 21 s each on 16 vCPUs (AMD EPYC).", "r²SCAN+rVV10 relaxation, 3 runs (64 atoms): from 24 s (60 k-points, 2 steps) to 42 s (18 k-points, 11 steps) on 16 vCPUs (AMD EPYC), summing to 94 s.", "r²SCAN+rVV10 single point with band energies, 3 runs (64 atoms, 18 k-points): from 14 s (bands at 16 k-points) to 38 s (bands at 69 k-points) on 16 vCPUs (AMD EPYC), summing to 66 s.", "Together these used 56 vCPU-minutes."]}}